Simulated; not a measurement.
{"formula": "Ba3Au2As4", "space_group": "C2/m", "property": "band gap", "method": {"name": "HSE06, without phonons or spin–orbit coupling, but for the values that name the coupling", "program": "dft", "known_error": "In our tests HSE06 closed several narrow gaps, of up to 0.3 eV, and an optical one of 0.75 eV. A zero can also be false where the real crystal has a lower symmetry."}, "values": {"band_gap_eV": 0.0, "band_gap_with_spin_orbit_eV": 0.0}, "structure": {"cell": {"a": 12.209, "b": 4.489, "c": 9.324, "beta": 102.04}, "sites": [["Ba", "2a", 0, 0, 0], ["Ba", "4i", 0.3551, 0, 0.3447], ["Au", "4i", 0.3675, 0, 0.7301], ["As", "4i", 0.0802, 0, 0.3645], ["As", "4i", 0.2888, 0, 0.9672]], "relaxed_in": "r²SCAN+rVV10", "starting_structure": "a calculated one from the Alexandria database"}, "ground_state": {"method": "r²SCAN+rVV10", "program": "dft", "energy_above_hull_meV_per_atom": 47, "band_gap_eV": 0.0, "band_gap_with_spin_orbit_eV": 0.0, "magnetic_order": "none"}, "notes_on_the_results": {"notes": ["The valence and conduction bands overlap, by at least 0.41 eV.", "When HSE06 is made self-consistent with spin–orbit coupling, any gap is still under 0.05 eV."]}, "run_times": {"this_property": ["HSE06 single point with band energies (9 atoms, 60 k-points, bands at 10 k-points): 26 s on 16 vCPUs (AMD EPYC).", "HSE06+SOC single point with band energies (9 atoms, 60 k-points, bands at 2 k-points): 2.3 min on 32 vCPUs (AMD EPYC).", "Together these used 79 vCPU-minutes."]}}